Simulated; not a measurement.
{"property": "capture of carriers at a defect's level", "host": "wurtzite AlN", "formula": "AlN", "space_group": "P6_3mc", "defect": "Ti on a site of Al next to an interstitial H", "symbol": "Ti_Al–H_i", "level": "(+1/0)", "method": "Every value is calculated by DFT, and not measured, in our plane-wave PAW DFT code. Each is under its method's name: the screened hybrid HSE06; DD-r²SCAN, which is r²SCAN with a share of 1/ε∞ = 0.236 of unscreened exact exchange; the middle-range hybrid HISS; or plain r²SCAN, whose gap is too narrow. The cell has 160 sites, on r²SCAN's lattice, with one mean-value k-point and smooth cutoffs centred on 480 eV (HSE06 and HISS) and 510 eV (DD-r²SCAN and r²SCAN). Each charge's start came from a search of many sites, shapes and spins in r²SCAN and HSE06, on an earlier build. HSE06 relaxed those starts. To find two states that a downhill path joins, one charge's structure is then given the other charge and relaxed. Each method relaxed both states at those spins, and followed each along the line through the minima, with closed shells kept unpolarised. Lower electronic states were searched for at both minima's structures, and not at the other points. The points take a looser SCF tolerance than the default, which moved a test's energy by under 0.2 meV. Where the carrier leaves its orbital on the defect, the difference of the two curves is extended as a straight line. Levels have Kumagai and Oba's correction (Phys. Rev. B 89, 195205), and count from that method's own band edges. The ions beyond the cell are added, as a second vibration that a point charge displaces, to the relaxation energies, Huang–Rhys factors, light, barriers and cross-sections. Cross-sections follow Alkauskas, Yan and Van de Walle (Phys. Rev. B 90, 075202), on each method's anharmonic curves. All take HSE06's electron–phonon coupling with the bands within 26 meV of the edge, uncorrected for the cell's charge, and a point charge's Sommerfeld factor at HSE06's harmonic mean mass. That analysis is by our own code. There is no spin–orbit coupling, dispersion term, vibrational entropy or narrowing of the gap by vibrations.", "lab_check": {"result": "This kind missed most of the marks that were set before it was compared with measurements. Only its levels passed. The figures are HSE06's, mostly for Si, Ge and GaN, and no gate oxide or silicon nitride was checked.", "levels": "Passed in HSE06 and DD-r²SCAN, and missed in the other two. 55 of 57 were found, and missed by 0.13 eV on average (10% of the gap), and by up to 0.67. DD-r²SCAN's missed by 0.13, HISS's by 0.18 and r²SCAN's by 0.28. Differences within a host missed by 0.14 eV, which is 90% of their mean size, though those over 0.2 eV had the right sign in 93% of pairs. The only three in oxides (Ga₂O₃ and ZnO) were all about 0.4 eV too shallow (34 to 71% of their depth). HSE06's gaps of GaN and AlN are 8% too narrow, and the other hybrids' 5 to 16% too wide. Oxides' gaps may be further off.", "relaxation_energies": "Missed. 20 were too large by 0.17 eV on average (53% of the measured mean), as an offset and not a factor, and the other hybrids' were larger still. In GaN about 0.07 eV of that comes from how the measured ones are defined. Changes within a host were good to 28%, and those over 0.1 eV had the right sign in 96% of pairs. Ten phonon energies were 37% too low, largely as they leave out the ions beyond the cell.", "light": "Missed. All 16 energies were too low, by 0.45 eV on average (17%; DD-r²SCAN's missed by 12% and HISS's by 11%) and by up to 1.3 in ZnO, though changes over 0.2 eV within a host all had the right sign. Ten widths in GaN were within 11% on average, but their order was unreliable.", "cross_sections": "Missed badly. 30 of 44 got a value. The 16 that release under three times their relaxation energy were off by a median factor of 10, and by up to 10⁵. The other 14 were off by a median factor of about 6,000, and by up to 10¹⁰ or more, nearly all too low, as were all 7 at attractive centres.", "barriers": "Missed. The cross-sections' own had a value for only 11, which missed by 0.02 eV on average, or as much as their size. Of the 16 classical barriers on the curves, 8 were under 0.1 eV, and the rest were 0.12 to 2.3 eV. So a high barrier or a small cross-section here doesn't show that the real capture is slow."}, "known_error": "A random sample, of 69 levels of 25 defects, was repeated in HSE06 in a cell about twice as large, at one k-point. In gaps over 2 eV the levels moved by 0.3% of the gap on average, the relaxation energies by 1.5% of their mean and the barriers by 5% of theirs. In narrower gaps those were 1.3%, 7% and 27%, the last mostly in a few cases. Cross-sections typically moved under twofold, but at worst by over 10⁵ (in Ge). By the later, fuller set of those repeats, about one in nine distances between the minima, and one in seven Huang–Rhys factors, moved by 10% or more. Searching 26 crossings in all coordinates changed their barriers by about 20% of their mean, and lowered 5 by over 0.1 eV. In a small cell, VASP's HSE06 repeated 172 sums of the two relaxation energies to 0.3% of their mean in the wider gaps, and to 0.5% in the narrower. In one more it ended in another electronic state, and was 55% higher. A barrier that rests on an extended curve is rough. Searching 61 defects again, with three times the random moves, found a lower state at 7 of their 183 stable charges (4%).", "definitions": "Q is the mass-weighted distance along the straight line from the higher charge's minimum (x = 0) to the lower's (x = 1). A charge's relaxation energy is its energy at the other's structure above its own minimum. Its phonon energy is from the cell's curvature along Q about that minimum, and its Huang–Rhys factor counts the phonons in its relaxation. A barrier on the curves is the least classical energy at which the two states meet, with the carrier at its band's edge. Tunnelling or a crossing off the line can make a real activation energy far lower, and a repulsive centre's field adds to it. Marcus's is (released − λ)²/4λ, for the mean relaxation energy λ, where the two are within twofold. A capture is inverted if it releases more than the final charge's relaxation energy. Light's energies are vertical ones, between the level and that band's edge. They're given where they lie in the gap and both charges keep the carrier on the defect, and don't show that it glows. A width is at half height, for a Gaussian. It takes one vibration along the line for all those in the cell, and so is narrower than they would give wherever soft and stiff ones both take part. A cross-section is for direct capture by many phonons alone, into one final structure, and is the coefficient over √(3kT/m), with the density-of-states mass. It leaves out capture through excited or hydrogen-like states, other vibrations, Auger capture and light, so a real one can be far larger. The carrier is taken to be in its band, though many oxides trap holes by themselves. A host's atom between the sites, with an empty site beside it, has sometimes just swung aside by about 1 Å, with its bonds whole. A small v is a vacancy.", "notes_with_values_in_HSE06_unless_they_name_another_method": ["Some of these results are doubtful; see the notes after them."], "band_gap_eV": {"HSE06": 5.59, "DD-r²SCAN": 6.65, "HISS": 6.62, "r²SCAN": 4.91}, "level_above_valence_band_eV": {"HSE06": 4.88, "DD-r²SCAN": 5.54, "HISS": 5.33, "r²SCAN": 4.28}, "distance_between_the_minima_u½Å": {"HSE06": 2.01, "DD-r²SCAN": 1.96, "HISS": 1.15, "r²SCAN": 2.13}, "longest_move_of_an_atom_Å": {"HSE06": 0.21, "DD-r²SCAN": 0.21, "HISS": 0.12, "r²SCAN": 0.23}, "part_of_each_relaxation_energy_from_ions_beyond_the_cell_eV": 0.2, "states": [{"charge": 1, "net_spin_μB": 1, "structure_in_HSE06": "One H lies between the sites, with 1 N at 1.03 Å. One Ti lies on a 4-fold site of Al, with 4 N at 1.94 to 2.13 Å. Those two atoms are 3.16 Å apart.", "relaxation_energy_eV": {"HSE06": 0.94, "DD-r²SCAN": 0.97, "HISS": 0.84, "r²SCAN": 0.98}, "phonon_energy_meV": {"HSE06": 41, "DD-r²SCAN": 43, "HISS": 65, "r²SCAN": 41}, "Huang_Rhys_factor": {"HSE06": 20.0, "DD-r²SCAN": 20.0, "HISS": 11.0, "r²SCAN": 21.0}}, {"charge": 0, "net_spin_μB": 0, "structure_in_HSE06": "One H lies between the sites, with 1 N at 1.04 Å. One Ti lies 0.38 Å from a 4-fold site of Al, with 5 N at 1.97 to 2.71 Å. Those two atoms are 3.10 Å apart.", "relaxation_energy_eV": {"HSE06": 0.72, "DD-r²SCAN": 0.8, "HISS": 0.79, "r²SCAN": 0.79}, "phonon_energy_meV": {"HSE06": 42, "DD-r²SCAN": 44, "HISS": 61, "r²SCAN": 46}, "Huang_Rhys_factor": {"HSE06": 14.0, "DD-r²SCAN": 16.0, "HISS": 11.0, "r²SCAN": 15.0}}], "electron_capture": {"reaction": "Ti_Al–H_i(+1) + e⁻ → Ti_Al–H_i(0)", "centre": "attractive", "energy_released_eV": {"HSE06": 0.72, "DD-r²SCAN": 1.11, "HISS": 1.29, "r²SCAN": 0.62}, "barrier_on_the_curves_eV": {"HSE06": 0.0, "DD-r²SCAN": 0.05, "HISS": 0.09, "r²SCAN": 0.02}, "Marcus's_barrier_eV": {"HSE06": 0.0, "DD-r²SCAN": 0.01, "HISS": 0.07, "r²SCAN": 0.02}, "emitted_light_eV": {"DD-r²SCAN": 0.31, "HISS": 0.49}, "absorbed_light_that_frees_the_carrier_eV": {"HSE06": 1.66, "DD-r²SCAN": 2.08, "HISS": 2.12, "r²SCAN": 1.61}, "direct_multiphonon_cross_section_at_300_K_cm²": {"HSE06": 5.9e-14, "DD-r²SCAN": 1.9e-14, "HISS": 3.5e-15, "r²SCAN": 5.1e-14}, "its_range_among_the_hybrids_in_decades": 1.2, "in_HSE06": {"coupling_eV_per_u½Å": 0.029, "coupling_taken_at": "Ti_Al–H_i(0)", "Sommerfeld_factor_at_300_K": 11.0, "coefficient_at_300_K_cm³_per_s": 1.3e-06, "cross_section_cm²": {"150 K": 1.2e-13, "450 K": 3.7e-14}, "its_activation_energy_near_300_K_eV": -0.03}}, "hole_capture": {"reaction": "Ti_Al–H_i(0) + h⁺ → Ti_Al–H_i(+1)", "centre": "neutral", "energy_released_eV": {"HSE06": 4.88, "DD-r²SCAN": 5.54, "HISS": 5.33, "r²SCAN": 4.28}, "barrier_on_the_curves_eV": {"HSE06": "over 2.5", "DD-r²SCAN": "over 2.5", "HISS": "over 2.5", "r²SCAN": "over 2.5"}, "Marcus's_barrier_eV": {"HSE06": "over 2.5", "DD-r²SCAN": "over 2.5", "HISS": "over 2.5", "r²SCAN": "over 2.5"}, "emitted_light_eV": {"HSE06": 3.93, "DD-r²SCAN": 4.57, "HISS": 4.5, "r²SCAN": 3.3}, "its_width_at_0_K_eV": {"HSE06": 0.54, "DD-r²SCAN": 0.55, "HISS": 0.59, "r²SCAN": 0.53}, "absorbed_light_that_frees_the_carrier_eV": {"DD-r²SCAN": 6.34, "HISS": 6.12}, "doubts_on_the_cross_section": "In HSE06 the capture releases over three times its relaxation energy, where one vibration gives far too little, and other routes usually take over.", "direct_multiphonon_cross_section_at_300_K_cm²": {"HSE06": "under 1e-24", "DD-r²SCAN": "under 1e-24", "HISS": "under 1e-24", "r²SCAN": "under 1e-24"}, "in_HSE06": {"coupling_eV_per_u½Å": 0.042, "coupling_taken_at": "Ti_Al–H_i(0)", "Sommerfeld_factor_at_300_K": 1.0}}, "agreement_between_methods": {"the_level_lies": {"in the gap's upper half": "HSE06, DD-r²SCAN, HISS and r²SCAN"}, "the_lower_barrier_on_the_curves_is": {"the electron's": "HSE06, DD-r²SCAN, HISS and r²SCAN"}, "the_electron's_capture_is": {"not inverted": "HSE06 and r²SCAN", "inverted": "DD-r²SCAN and HISS"}, "the_hole's_capture_is": {"inverted": "HSE06, DD-r²SCAN, HISS and r²SCAN"}, "range_of_λ_among_the_hybrids_as_percent_of_its_mean": 9}, "atoms_in_HSE06": {"orbital_that_takes_the_carrier": "By Löwdin's projections at x = 0.5 and one k-point, which can make like atoms differ, it has 78% on Ti1 (mostly d), and 1% on the half of the atoms that is furthest from the defect.", "bonds_and_near_distances_that_change_most_Å_from_+1_to_0": ["N4–Ti1 2.068 → 2.265", "N7–Ti1 2.856 → 2.705", "N1–Al3 1.982 → 2.072", "N1–Al1 1.960 → 1.871", "Al2–N1 1.960 → 1.872", "N1–Ti1 2.133 → 2.174"], "columns": "atom | place at x = 0, in Å from the defect's middle | move to x = 1, in Å | moments at x = 0 and 1, in μB | Bader charges likewise", "nearest_atoms": ["H1 | 0.00 -1.52 -0.41 | 0.00 0.04 -0.18 | 0.00 0.00 | 0.38 0.27", "Ti1 | 0.00 1.52 0.41 | 0.00 -0.02 -0.20 | 0.83 0.00 | 1.86 1.53", "N1 | 0.00 -0.54 -0.11 | 0.00 -0.12 0.15 | 0.03 0.00 | -2.07 -2.08", "N2 | -1.65 2.46 -0.03 | -0.05 0.01 -0.03 | 0.00 0.00 | -2.27 -2.33", "N3 | 1.65 2.46 -0.03 | 0.05 0.02 -0.03 | 0.00 0.00 | -2.27 -2.33", "Al1 | -1.68 -1.21 0.65 | 0.02 -0.03 0.03 | 0.01 0.00 | 2.48 2.48", "Al2 | 1.68 -1.21 0.65 | -0.02 -0.03 0.04 | 0.01 0.00 | 2.48 2.48", "N4 | 0.00 1.52 2.48 | 0.00 -0.01 -0.01 | 0.03 0.00 | -2.32 -2.38", "Al3 | 0.00 -0.28 -2.08 | 0.00 0.09 0.09 | 0.01 0.00 | 2.48 2.44", "N5 | -1.56 -2.97 -0.01 | -0.02 -0.03 0.01 | 0.00 0.00 | -2.47 -2.48", "N6 | 1.56 -2.97 -0.01 | 0.02 -0.03 0.01 | 0.00 0.00 | -2.47 -2.48", "N7 | 0.00 1.55 -2.44 | 0.00 0.07 -0.05 | 0.00 0.00 | -2.48 -2.52"]}, "curves_in_HSE06": {"columns": "x | Q in u½Å | the cell's energy in eV above its own minimum, of Ti_Al–H_i(+1) | of Ti_Al–H_i(0). Brackets mark a point that the curve leaves out, as one charge's electrons are changing their state there or before it, and a dash one that wasn't obtained.", "points": ["-1.58 | -3.17 | 2.601 | (3.749)", "-1.18 | -2.38 | 1.408 | (2.504)", "-0.81 | -1.63 | 0.628 | 1.605", "-0.43 | -0.87 | 0.164 | 0.988", "0.00 | 0.00 | 0.000 | 0.525", "0.25 | 0.50 | 0.048 | 0.321", "0.50 | 1.00 | 0.185 | 0.158", "0.75 | 1.50 | 0.413 | 0.045", "1.00 | 2.01 | 0.744 | 0.000", "1.46 | 2.93 | 1.678 | 0.220", "1.74 | 3.49 | 2.509 | 0.621", "2.08 | 4.18 | 3.791 | 1.413", "2.43 | 4.88 | 5.447 | 2.606"]}, "host_crystal": {"primitive_cell_Å": ["3.1071 0.0000 0.0000", "-1.5536 2.6908 0.0000", "0.0000 0.0000 4.9789"], "supercell_matrix": [[-4, 0, 0], [1, -2, 2], [2, 5, 0]], "nearest_image_Å": 12.4, "means_over_directions_in_r²SCAN": {"optical_permittivity": 4.24, "static_permittivity": 8.23, "mean_longitudinal_optical_phonon_meV": 113}, "masses_of_one_band_and_valley_in_HSE06": {"electron": {"density_of_states": 0.3, "harmonic_mean": 0.3}, "hole": {"density_of_states": 1.6, "harmonic_mean": 0.64}}}, "notes_on_the_results": {"notes_with_values_in_HSE06_unless_they_name_another_method": ["Ti_Al–H_i(+1) is never the lowest charge (a negative U), by at least 0.34 eV: +2 and 0 are equal at 2.28 eV from the valence band's edge.", "This Ti_Al–H_i(0) lies 2.94 eV above the lowest that was found at that charge, and so is metastable. The level between the two charges' lowest states is at 1.94 eV from the valence band's edge.", "At its own structure Ti_Al–H_i(0) has a lower electronic state than the one whose values are given: by 0.55 eV in HSE06 (net spin 2 μB), 0.78 eV in DD-r²SCAN (net spin 2 μB), 0.95 eV in HISS (net spin 2 μB) and 0.46 eV in r²SCAN (net spin 2 μB).", "At the other charge's structure Ti_Al–H_i(0) has a lower electronic state than the one whose values are given: by 0.78 eV in HSE06 (net spin 2 μB), 1.07 eV in DD-r²SCAN (net spin 2 μB), 0.87 eV in HISS (net spin 2 μB) and 0.84 eV in r²SCAN (net spin 2 μB)."]}, "run_times": ["HSE06 relaxation and search for lower electronic states in our DFT code, 4 runs (161 atoms): 21 to 34 s each on one H100.", "HSE06 in our DFT code: both charges' relaxations, the points of both curves, and the searches for lower electronic states (161 atoms): 199 s on one H100.", "HSE06 relaxation of the perfect supercell, and band edges in the primitive cell, in our DFT code (160 atoms): 16 s on one H200.", "HSE06 electron–phonon couplings with the band edges in our DFT code (161 atoms): 58 s on one H100.", "DD-r²SCAN in our DFT code: both charges' relaxations, the points of both curves, and the searches for lower electronic states (161 atoms): 231 s on one H100.", "DD-r²SCAN relaxation of the perfect supercell, and band edges in the primitive cell, in our DFT code (160 atoms): 17 s on one H200.", "HISS in our DFT code: both charges' relaxations, the points of both curves, and the searches for lower electronic states (161 atoms): 393 s on one H100.", "HISS relaxation of the perfect supercell, and band edges in the primitive cell, in our DFT code (160 atoms): 34 s on one H200.", "r²SCAN in our DFT code: both charges' relaxations, the points of both curves, and the searches for lower electronic states (161 atoms): 537 s on 32 vCPUs (AMD EPYC 9755).", "r²SCAN relaxation of the perfect supercell, and band edges in the primitive cell, in our DFT code (160 atoms): 12 s on one H200."]}